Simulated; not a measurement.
{"formula": "Mg2ZnTe3", "space_group": "Cc", "property": "self-trapping of a carrier as a small polaron", "of": {"carrier": "hole"}, "method": {"name": "r²SCAN+rVV10 supercell at one k-point, searched from several distortions in PBEsol, with the carrier's self-interaction avoided by taking its energy from an orbital of the distorted, neutral cell and its forces from a run with a twentieth of it, and corrected for the cell's size", "program": "VASP 6.6.1, with our DFT code for the permittivities, and pydefect 0.10.1 for the correction", "known_error": "In 34 cases in oxides and halides, of which only three were free holes, it agreed with measurement on whether a carrier traps itself."}, "notes": ["A starting distortion around a single atom was calculated for Te, and for no other element.", "Only a few of the crystal's bonds and sites were distorted, so a trap elsewhere isn't ruled out.", "The values leave out spin–orbit coupling.", "The remaining notes are on the crystal's structure and ground state.", "The gap in r²SCAN+rVV10 is typically 20 to 30% too narrow, by our tests.", "With spin–orbit coupling a gap in r²SCAN+rVV10 is usually too narrow, so it needn't be nearer the real one than the gap without."], "values": {"trapping_energy_eV": 0.0}, "structure": {"cell": {"a": 7.737, "b": 13.444, "c": 7.714, "beta": 109.17}, "sites": [["Mg", "4a", 0, 0.0841, 0], ["Mg", "4a", 0.0006, 0.253, 0.5006], ["Zn", "4a", 0.0012, 0.4199, 0.0014], ["Te", "4a", 0.3633, 0.4159, 0.1189], ["Te", "4a", 0.3799, 0.2421, 0.6199], ["Te", "4a", 0.3824, 0.077, 0.1364]], "relaxed_in": "r²SCAN+rVV10", "starting_structure": "a calculated one from the Alexandria database"}, "ground_state": {"method": "r²SCAN+rVV10", "program": "our DFT code", "energy_above_hull_meV_per_atom": 14, "magnetic_order": "none"}, "notes_on_the_results": {"notes": ["The supercell has 48 atoms, and its images lie 11.8 Å apart. In that cell, at one mean-value k-point, away from Γ, VASP relaxed five starting distortions with PBEsol, and then with r²SCAN+rVV10 the lowest that stayed localised and the likeliest that didn't. In r²SCAN+rVV10, at that k-point, the undistorted cell's highest filled orbital is 88% on Te and 9% on Zn, counting only what lies within spheres about the atoms.", "No self-trapped hole was found. Held on a pair of Te that were 4.30 Å apart, it costs 0.45 eV more than a free hole at the valence-band top, and is on the verge of spreading out. So the trapping energy is given as 0. A large polaron, wider than the cell, isn't ruled out."]}, "run_times": {"this_property": ["Our DFT code, r²SCAN single point, 2 runs (12 atoms): 28 s (3×3×3 k-mesh) and 40 s (5×5×5 k-mesh) on 4 vCPUs.", "Our DFT code, r²SCAN single point with band energies, 2 runs (12 atoms, 3×3×3 k-mesh): 19 s (bands at 5 k-points) and 2.6 min (bands at 80 k-points) on 4 vCPUs.", "Our DFT code, r²SCAN DFPT Γ-point phonons, permittivity and Born charges with their ground state (12 atoms, 36 k-points, further k-points of its own for the field's response): 8.8 min on 4 vCPUs (Intel Xeon Platinum 8259CL).", "pydefect, finite-size charge corrections, 3 runs: 2 to 3 s each on 4 vCPUs, summing to 7 s."]}}